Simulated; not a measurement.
{"formula": "Ag4Au5Ga", "space_group": "P-1", "property": "electric field gradients and quadrupole couplings", "method": {"name": "r²SCAN", "program": "dft", "known_error": "These runs use's own PAW data, which differ from the ground state's."}, "notes": ["The gradients are for atoms at rest. Vzz is the tensor's principal value of largest size. A coupling is the size of eQVzz/h, for the isotope's tabulated quadrupole moment Q (Stone, IAEA, INDC(NDS)-0833, 2021). A site's number counts its element's sites in the structure's order.", "Spin–orbit coupling is left out, which can move the gradients at and beside Au. In our tests it moved some heavy elements' by next to nothing, and Bi's in Bi₂Se₃ by over half."], "caution": "Some of these results are doubtful; see the notes after them.", "structure": {"cell": {"a": 4.999, "b": 5.755, "c": 6.523, "alpha": 76.69, "beta": 75.06, "gamma": 75.09}, "sites": [["Ag", "2i", 0.2049, 0.2951, 0.6013], ["Ag", "2i", 0.3958, 0.0972, 0.2021], ["Au", "1a", 0, 0, 0], ["Au", "2i", 0.1972, 0.7911, 0.6079], ["Au", "2i", 0.3914, 0.5984, 0.1982], ["Ga", "1c", 0, 0.5, 0]], "relaxed_in": "r²SCAN", "starting_structure": "a calculated one from the Alexandria database"}, "values": {"sites": {"Ag1": {"Vzz_1e21_V_per_m2": -2.45, "asymmetry": 0.36}, "Ag2": {"Vzz_1e21_V_per_m2": -2.62, "asymmetry": 0.44}, "Au1": {"Vzz_1e21_V_per_m2": 8.16, "asymmetry": 0.73, "Vzz_axis": "at 49° to its shortest bond (to Ag)", "isotope": "197Au", "quadrupole_coupling_size_MHz": 108, "highest_NQR_line_MHz": 58.5}, "Au2": {"Vzz_1e21_V_per_m2": 5.07, "asymmetry": 0.76, "Vzz_axis": "at 26° to its shortest bond (to Ga)", "isotope": "197Au", "quadrupole_coupling_size_MHz": 67.1, "highest_NQR_line_MHz": 36.6}, "Au3": {"Vzz_1e21_V_per_m2": 7.46, "asymmetry": 0.28, "Vzz_axis": "at 36° to its shortest bond (to Ga)", "isotope": "197Au", "quadrupole_coupling_size_MHz": 98.7, "highest_NQR_line_MHz": 50.0}, "Ga": {"Vzz_1e21_V_per_m2": 1.58, "asymmetry": 0.47, "isotope": "69Ga", "quadrupole_coupling_size_MHz": 6.52, "highest_NQR_line_MHz": 3.38}}}, "ground_state": {"method": "r²SCAN", "program": "dft", "energy_above_hull_meV_per_atom": 31, "magnetic_order": "none"}, "notes_on_the_results": {"notes": ["By Löwdin's projections in the DFT code, Au1's d orbitals hold 9.75 electrons, and dxy + dx²−y² − (dxz + dyz)/2 − dz² is +0.03, with z along the axis of Vzz; Au2's d orbitals hold 9.77 electrons, and dxy + dx²−y² − (dxz + dyz)/2 − dz² is +0.02, with z along the axis of Vzz; Au3's d orbitals hold 9.75 electrons, and dxy + dx²−y² − (dxz + dyz)/2 − dz² is +0.01, with z along the axis of Vzz. These counts move charge from anions to cations, so they compare only between sites with like neighbours, and to about 0.03 electron. A positive imbalance makes Vzz more positive, but uneven p orbitals, which aren't counted, often outweigh it.", "The gradient at Au1, Au2 and Au3 is less sure than the known error says. Those of linear gold(I) were 11 to 38% too small, and those of square-planar gold(III) up to 1.9 mm/s off, most of all where the measured one is near zero.", "At Ag1, Ag2 and Ga, a coarser mesh of k-points may change the gradient by up to a quarter, or by 0.04 × 10²¹ V/m² where it is small."]}, "run_times": {"this_property": ["r²SCAN single point with electric field gradients (10 atoms, 2,431 k-points): 2.8 min on 16 vCPUs (Intel Xeon).", "r²SCAN single point with electric field gradients on a coarser k-mesh as a check (10 atoms, 1,170 k-points): 50 s on 16 vCPUs (Intel Xeon).", "r²SCAN single point (10 atoms, 560 k-points): 25 s on 16 vCPUs (AMD EPYC).", "Together these used 65 vCPU-minutes."]}}